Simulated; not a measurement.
{"formula": "Y3Fe", "space_group": "Cmcm", "property": "relaxed structure and formation energy", "method": {"name": "r²SCAN", "program": "dft", "known_error": "On magnetic metals in our tests, it missed measured formation enthalpies by 0.08 eV per atom and volumes by 2% on average. Its competing phases and elements may have used any of our builds. Put on one zero, their energies agreed within 0.13 meV per atom in nine of ten, but about one magnetic run in fifty ended in another state."}, "notes": ["A learned potential took the relaxation's first steps, and DFT finished it. No distortion of lower symmetry was looked for, except any that an order of spins or orbitals brings, so the crystal may be unstable against one.", "The hull is built from a list of measured and predicted phases of these elements, in the same method. Most of those were relaxed by a learned potential and then loosely by DFT, which in a few left the potential's cell as it was.", "In our tests the cohesive energies of 22 transition metals missed by 0.4 eV per atom on average, and a compound carries its elements' errors in proportion.", "The states at the Fermi level are averaged over about 0.1 eV.", "A label such as Y1 counts that element's sites, in the structure's order.", "The formation energy is relative to hcp Y (ferromagnetic in r²SCAN, unlike the real metal; the moments lower that metal by about 40 meV per Y atom) and ferromagnetic bcc Fe.", "r²SCAN puts the magnetic metals Cr, Fe and Co too low in energy beside many of their compounds, so one that has been made can seem unstable, most of all where that element is among its competing phases. In our tests, the formation energies of CoSb, Co₂P, Zr₂Co, HfCo₂, FeGe, FeSi and Cr₃Si lay about 0.1 to 0.2 eV per atom above measured ones, but those of Pt's alloys with Cr or Fe (CrPt₃, FePt, FePt₃ and Fe₃Pt) lay about as far below.", "r²SCAN can give a metal moments that are too large, or that the real one lacks, and can choose the wrong order."], "structure": {"cell": {"a": 3.831, "b": 12.4, "c": 9.181}, "sites": [["Y", "4c", 0, 0.0696, 0.25], ["Y", "8f", 0, 0.3567, 0.0621], ["Fe", "4c", 0, 0.7415, 0.25]], "relaxed_in": "r²SCAN", "before_relaxation": {"source": "a calculated one from the Alexandria database", "space_group": "Cmcm", "cell": {"a": 3.779, "b": 12.012, "c": 9.183}, "sites": [["Y", "4c", 0, 0.0807, 0.25], ["Y", "8f", 0, 0.3569, 0.0691], ["Fe", "4c", 0, 0.743, 0.25]]}}, "values": {"formation_energy_eV_per_atom": 0.098, "energy_above_hull_meV_per_atom": 103, "cohesive_energy_eV_per_atom": 4.16, "band_gap_eV": 0.0, "states_at_fermi_level_per_eV_per_atom": 0.7, "unenhanced_sommerfeld_coefficient_mJ_per_K2_per_mol_of_atoms": 1.65, "density_g_per_cm3": 4.91, "volume_Å3_per_atom": 27.26, "magnetic_order": "antiferromagnetic", "kind_of_order_is_decided_in_this_method": true, "net_moment_μB_per_formula_unit": 0.0, "dimensions_of_bonding": 3, "is_polar": false, "nearest_neighbours_Å": {"Y–Fe": 2.87}, "neighbours": {"Y1": "2 Fe at 2.87 Å (84° apart) and 8 Y (4 at 3.57 and 4 at 3.69 Å)", "Y2": "3 Fe (2 at 2.95 and 1 at 3.11 Å) and 10 Y at 3.45 to 3.83 Å", "Fe": "8 Y (2 at 2.87, 4 at 2.95 and 2 at 3.11 Å)"}, "shortest_distances_of_other_pairs_Å": {"Fe–Fe": 3.83}, "lowest_mixture_of_other_formulas": [{"formula": "Y", "share_of_atoms": 0.685}, {"formula": "Y6Fe23", "space_group": "Fm-3m", "share_of_atoms": 0.315, "formation_energy_eV_per_atom": -0.017, "structure_is_from": "the Materials Project"}], "energy_above_that_mixture_meV_per_atom": 103}, "notes_on_the_results": {"notes": ["Another structure of this formula, one built by analogy with a form of Y₃Ni, in space group Pnma, lies 29 meV per atom above the crystal."]}, "run_times": {"relaxation_and_ground_state": ["The learned potential PET-OMat, first guess at the structure, which DFT may not use (8 atoms): 8 s on 4 vCPUs (AMD EPYC).", "r²SCAN single point, 8 runs (8 atoms): from 10 s (162 k-points, light settings) to 62 s (144 k-points, spin-polarised, light settings) on 4 vCPUs (AMD EPYC), summing to 3.9 min.", "r²SCAN single point, 13 runs (spin-polarised): from 9 s (16 atoms, 90 k-points, light settings) to 2.2 min (32 atoms, 80 k-points, light settings) on 16 vCPUs, summing to 8.1 min.", "r²SCAN relaxation, 2 runs (8 atoms, spin-polarised): 20 s (180 k-points, 6 steps) and 43 s (160 k-points, 9 steps) on 16 vCPUs (AMD EPYC).", "r²SCAN single point (8 atoms, 144 k-points, spin-polarised, light settings): 45 s on 4 vCPUs (AMD EPYC).", "r²SCAN single point with band energies (8 atoms, 432 k-points, bands at 187 k-points, spin-polarised): 30 s on 16 vCPUs (AMD EPYC).", "Together these used 2.9 vCPU-hours."]}}